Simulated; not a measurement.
{"formula": "KCu4(PO4)3", "space_group": "P-1", "property": "magnetic ground state among collinear orders", "method": {"name": "r²SCAN+U (U = 3 eV on Cu)", "program": "dft", "known_error": "It can choose the wrong order, or give one to a crystal that really has none, and on three antiferromagnets of divalent Cu in our tests, r²SCAN with a U made the strongest coupling 1.3 to 1.9 times the measured one. Its competing phases and elements may have used any of our builds. Put on one zero, their energies agreed within 0.13 meV per atom in nine of ten, but about one magnetic run in fifty ended in another state."}, "notes": ["The moments are spins alone, and a site's is that within a sphere whose radius is about 0.4 of its atom's shortest bond.", "A label such as Cu1 counts that element's sites, in the structure's order.", "In our tests on ten oxides and oxychlorides of divalent Cu, the gap in r²SCAN with a U missed measured ones by 0.4 eV on average, and was from 1.0 too narrow to 0.4 too wide."], "caution": "Some of these results are doubtful; see the notes after them.", "values": {"magnetic_order": "ferrimagnetic", "kind_of_order_is_decided_in_this_method": true, "net_moment_μB_per_formula_unit": 0.0, "site_moments_μB": {"Cu1": 0.75, "Cu2": -0.74, "Cu3": 0.76, "Cu4": -0.74, "O1": 0.03, "O2": 0.04, "O3": 0.05, "O4": -0.05, "O6": -0.03, "O8": -0.07, "O9": -0.03, "O12": 0.04}, "list_of_orders": [{"order": "the ground state's order (spins opposed in all of the Cu2–Cu3 pairs at 2.93 Å, all of the Cu1–Cu4 pairs at 3.14 Å, none of the Cu4–Cu4 pairs at 3.18 Å, all of the Cu1–Cu2 pairs at 3.19 Å and none of the Cu3–Cu3 pairs at 3.23 Å)", "energy_meV_per_magnetic_atom": -5.1}, {"order": "spins opposed in all of the Cu2–Cu3 pairs at 2.93 Å, all of the Cu1–Cu4 pairs at 3.14 Å, none of the Cu4–Cu4 pairs at 3.18 Å, all of the Cu1–Cu2 pairs at 3.19 Å and all of the Cu3–Cu3 pairs at 3.23 Å", "energy_meV_per_magnetic_atom": -5.0}, {"order": "spins opposed in all of the Cu2–Cu3 pairs at 2.93 Å, all of the Cu1–Cu4 pairs at 3.14 Å, all of the Cu4–Cu4 pairs at 3.18 Å, all of the Cu1–Cu2 pairs at 3.19 Å and none of the Cu3–Cu3 pairs at 3.23 Å", "energy_meV_per_magnetic_atom": -4.9}, {"order": "parallel spins", "energy_meV_per_magnetic_atom": 0}]}, "structure": {"cell": {"a": 7.438, "b": 7.838, "c": 9.47, "alpha": 108.15, "beta": 112.87, "gamma": 92.72}, "sites": [["K", "2i", 0.1944, 0.3665, 0.1741], ["Cu", "2i", 0.1959, 0.8824, 0.2118], ["Cu", "2i", 0.2321, 0.9659, 0.5753], ["Cu", "2i", 0.2309, 0.6006, 0.596], ["Cu", "2i", 0.4744, 0.7077, 0.0522], ["P", "2i", 0.1159, 0.3539, 0.7507], ["P", "2i", 0.2015, 0.9505, 0.888], ["P", "2i", 0.4768, 0.2485, 0.5541], ["O", "2i", 0.0097, 0.6511, 0.1559], ["O", "2i", 0.0162, 0.0383, 0.1564], ["O", "2i", 0.0473, 0.4823, 0.6515], ["O", "2i", 0.0935, 0.1607, 0.6321], ["O", "2i", 0.2291, 0.8519, 0.7289], ["O", "2i", 0.25, 0.8255, 0.9929], ["O", "2i", 0.3186, 0.0711, 0.4472], ["O", "2i", 0.3363, 0.4388, 0.8737], ["O", "2i", 0.3402, 0.1366, 0.9821], ["O", "2i", 0.3661, 0.7545, 0.5174], ["O", "2i", 0.3879, 0.417, 0.5573], ["O", "2i", 0.4177, 0.7554, 0.2694]], "relaxed_in": "r²SCAN+U (U = 3 eV on Cu)", "starting_structure": "a measured one from the Crystallography Open Database"}, "ground_state": {"method": "r²SCAN+U", "program": "dft", "energy_above_hull_meV_per_atom": 0}, "notes_on_the_results": {"notes": ["By their coarse meshes of k-points, the list's energies can be several meV off.", "Its opposed Cu moments are equal, as in an antiferromagnet, and it counts as ferrimagnetic only because no symmetry relates their sites. Spins are opposed in all of the Cu2–Cu3 pairs at 2.93 Å and in all of the Cu1–Cu4 pairs at 3.14 Å.", "This is the lowest state found from 52 collinear starts. The list's distances and energies, per Cu, are from rougher runs with fewer k-points, on the structure relaxed from parallel spins. With the full k-points, and relaxed only where that promised a gain, this state lies 5.1 meV per Cu below parallel spins. Relaxing this order promised next to no gain, so its structure is the one to which the parallel start relaxed. The list leaves out further states, from −4.9 up.", "The electrons with a U may settle in several states, and this is the lowest that a search found in this cell."]}}